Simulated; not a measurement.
{"material": "amorphous SiO₂/largely crystalline HfO₂ with an oxide layer of 50% Al and 50% La", "family": "dipole layers between amorphous silica and largely crystalline hafnia", "design": {"dopant": "Al", "codopant": "La", "share": 50}, "added_cations_1e14_per_cm2": {"Al": 3.63, "La": 3.63}, "method": "Learned potentials made this structure. NEP89 quenched the two films, and PET-MAD relaxed them, and then, with every mass set to 25 u, melted the middle of the stack at 5000 K, held it at 3200 K for 4.5 ps, cooled it to 1400 K in 9 ps and then to 100 K, and relaxed it. r²SCAN at 500 eV (PAW, Γ point, dipole correction) then relaxed it for up to 12 steps, towards 0.12 eV/Å. Atoms tagged 0 stayed where the potentials put them, and those tagged 2 moved as one body. The undoped stacks' and crystalline oxides' values were calculated beforehand in the DFT code, with the same PAW files. A threshold shift is the vacuum step of a blank, which is the same stack with a layer of HfO₂, less this stack's.", "check_against_measurements": "This method missed its check: for six elements, differences between mean shifts were 0.32 V off, where 0.25 was allowed and predicting no change gives 0.44. That supports a large change's direction, and not its size. The other quantities are unchecked. Measured with Al alone, in other stacks: +40 mV for each 10¹⁴/cm² (Suarez-Segovia et al., IEEE Electron Device Letters), and +0.12 V for 0.56 nm of its oxide (Zheng et al., IEEE Transactions on Electron Devices, 2022).", "limits": "There is no silicon channel, gate metal or fixed charge, and the layer was put at the interface by hand. The potentials have no explicit long-range electrostatics. PET-MAD's energies favour large dipoles more than r²SCAN's do, so it probably exaggerates differences between layers. The slab's free faces can set its gap. The melt's height is fixed by an assumed volume for each oxide, which the added thickness mostly repeats.", "note": "This is one small glass. Its step scatters from glass to glass by 0.6 to 1.2 V, depending on the layer, so only the mean of many is a prediction. A state's shares are as the DFT code divides it among the atoms, and another division would give other shares.", "zero_of_the_shifts": "The blank only adds HfO₂ to HfO₂, which should shift nothing, yet its vacuum step lies 0.26 ± 0.05 V from that of the stack with no layer, for an unknown cause. So the zero of these shifts is unsure by about that much, and those from the blank were mostly more negative than the measured ones.", "threshold_shift_of_all_cells_V": {"mean": -0.405, "standard_error": 0.08, "cells": 128, "mean_from_the_stack_with_no_layer": -0.14}, "r2SCAN": {"vacuum_step_hafnia_less_silica_eV": -1.37, "slab_gap_eV": 4.478, "highest_filled_state_shares": {"Si": 0.0, "O": 0.95, "Hf": 0.05, "Al": 0.0, "La": 0.0}, "lowest_empty_state_shares": {"Si": 0.0, "O": 0.39, "Hf": 0.56, "Al": 0.0, "La": 0.04}, "threshold_shift_V": -0.413, "largest_force_left_eV_per_angstrom": 0.095, "dopants": {"Al": {"effective_coordination_number": 4.39, "oxygen_bond_angstrom": 1.818, "share_of_its_oxygens_on_Si": 0.33, "share_of_its_oxygens_on_Hf": 0.67}, "La": {"effective_coordination_number": 6.18, "oxygen_bond_angstrom": 2.473, "share_of_its_oxygens_on_Si": 0.52, "share_of_its_oxygens_on_Hf": 0.48}}, "Si_O_Si_bridges": 42, "oxygens_on_one_Si": 12, "O_O_bonds": 0}, "structure_from_the_learned_potentials": {"cell_angstrom": [10.5, 10.5, 29.0], "elements": "Si Si Si O O Si O Si O O O O O Si O Si O Si O O O Si O O Si O O O O O Si Si Si O Si Si O Si O O O O Si O Si O O O O O Si Si O O O Si Si O O O Si O O Si O O O O O O O O O O Hf O Hf Hf Hf O O Hf O O O O O O Hf Hf O Hf Hf O O Hf Hf O O Hf Hf Hf O O O Hf O Hf O Hf Hf O O O O O Hf O O Hf O O O O O O O O O O Hf O O O O O Hf O O Hf O O O Hf Al O O Al O O O La O O O Al O La La O La Al O O", "tags": "01111111100001010101110111110010001100111110011111000000000100001001011121112222112112211221212212122121211122121112112211112121121122212122222111111111111111111111", "positions_angstrom": [[6.223, 4.49, 6.581], [7.501, 4.285, 9.378], [7.387, 2.167, 11.375], [3.752, 2.892, 11.914], [8.842, 7.325, 12.648], [1.234, 5.74, 10.979], [0.866, 4.832, 9.662], [9.533, 5.986, 13.209], [0.168, 5.47, 12.171], [4.187, 0.811, 5.93], [7.568, 8.087, 6.032], [6.368, 3.982, 8.109], [7.666, 4.291, 5.833], [5.555, 6.523, 12.832], [9.73, 7.758, 7.513], [4.523, 1.479, 11.96], [4.166, 2.169, 8.124], [8.279, 3.342, 13.858], [9.373, 4.705, 7.767], [8.505, 2.379, 12.555], [4.107, 0.594, 13.225], [4.244, 7.909, 14.668], [4.89, 8.663, 6.385], [10.087, 6.19, 14.744], [9.159, 8.932, 12.605], [7.602, 5.926, 9.61], [9.944, 9.16, 11.186], [6.84, 8.903, 10.527], [3.679, 10.112, 8.224], [10.27, 10.38, 7.241], [7.242, 10.179, 9.515], [9.988, 9.17, 8.254], [6.169, 7.696, 6.841], [6.127, 0.39, 8.406], [6.748, 7.321, 9.986], [3.362, 4.337, 12.523], [9.416, 6.224, 5.483], [9.2, 7.764, 5.978], [9.009, 3.519, 9.659], [2.73, 5.272, 11.376], [5.517, 8.632, 15.456], [1.907, 9.81, 11.513], [0.989, 8.904, 10.58], [8.571, 9.499, 8.932], [10.389, 3.931, 8.78], [5.993, 6.662, 11.29], [7.738, 0.949, 10.399], [6.792, 3.492, 10.638], [1.287, 7.304, 10.695], [8.922, 0.75, 15.505], [9.216, 4.729, 6.137], [3.746, 9.859, 6.604], [6.428, 7.874, 8.464], [5.076, 3.48, 5.975], [2.205, 9.547, 6.063], [0.645, 10.102, 5.907], [0.906, 2.618, 6.238], [0.977, 9.071, 8.875], [0.717, 1.18, 5.435], [4.774, 5.057, 13.045], [3.995, 2.358, 6.504], [5.842, 6.102, 6.542], [2.51, 2.918, 6.112], [4.596, 0.791, 8.887], [4.438, 0.844, 10.476], [0.59, 2.769, 7.858], [10.373, 3.712, 5.561], [4.515, 7.747, 13.082], [10.183, 8.895, 5.212], [6.471, 6.568, 14.2], [6.117, 1.66, 12.284], [2.268, 4.168, 13.667], [9.772, 4.605, 21.966], [8.135, 0.614, 20.024], [9.48, 4.994, 16.342], [0.832, 3.235, 19.891], [1.024, 0.47, 22.259], [6.272, 8.378, 23.356], [2.768, 3.132, 23.358], [6.272, 9.852, 21.966], [4.597, 6.011, 20.132], [9.614, 2.18, 19.565], [6.272, 1.88, 21.773], [0.94, 0.628, 20.098], [0.661, 9.502, 16.261], [4.52, 1.835, 23.731], [1.022, 1.84, 23.731], [2.501, 0.853, 18.063], [6.374, 1.791, 19.495], [9.772, 3.134, 23.358], [2.774, 9.855, 21.972], [9.798, 7.164, 19.662], [6.269, 3.131, 23.357], [1.226, 4.708, 16.288], [1.022, 7.088, 23.731], [9.775, 8.383, 23.36], [4.872, 9.231, 17.548], [2.772, 1.882, 21.772], [10.178, 6.024, 17.917], [4.522, 0.468, 22.257], [4.52, 5.717, 22.251], [8.256, 9.81, 18.377], [6.275, 7.129, 21.769], [6.171, 7.56, 17.594], [8.018, 1.836, 23.729], [1.097, 9.846, 18.311], [7.646, 5.762, 16.326], [2.48, 1.965, 19.774], [8.023, 7.085, 23.724], [1.021, 5.722, 22.255], [6.316, 7.058, 19.665], [1.018, 4.282, 23.784], [7.892, 3.087, 19.55], [2.581, 6.164, 18.107], [1.246, 8.426, 19.784], [4.521, 4.276, 23.779], [1.279, 4.653, 18.464], [4.448, 1.267, 20.001], [9.778, 1.884, 21.774], [2.773, 8.381, 23.358], [10.245, 9.224, 13.822], [4.622, 0.359, 16.285], [3.687, 3.214, 15.651], [9.837, 0.781, 17.983], [8.02, 4.278, 23.78], [8.06, 5.994, 20.08], [9.774, 9.855, 21.971], [9.879, 8.636, 18.261], [5.675, 2.735, 17.81], [6.271, 4.602, 21.966], [2.988, 7.386, 19.621], [7.884, 8.447, 19.727], [4.524, 7.083, 23.724], [2.771, 7.132, 21.771], [9.783, 7.134, 21.772], [2.885, 8.748, 14.799], [8.021, 5.717, 22.253], [6.358, 0.033, 18.218], [2.769, 4.604, 21.969], [8.022, 0.467, 22.258], [4.524, 9.525, 23.783], [8.021, 9.527, 23.783], [1.024, 9.53, 23.788], [3.968, 2.001, 17.156], [10.03, 1.933, 16.267], [1.161, 1.939, 15.466], [9.398, 3.314, 15.058], [9.592, 9.614, 15.441], [6.869, 2.988, 14.576], [2.928, 3.397, 18.413], [8.373, 4.849, 13.273], [1.677, 7.184, 16.146], [2.887, 8.722, 17.769], [9.961, 3.288, 17.577], [7.858, 9.76, 13.065], [1.966, 3.5, 15.227], [3.94, 6.524, 15.468], [6.54, 0.418, 14.477], [1.905, 10.498, 13.742], [4.738, 8.527, 19.521], [5.554, 4.66, 15.611], [6.994, 7.452, 15.908], [0.963, 5.886, 20.14], [8.16, 8.788, 16.125]]}, "structure_after_r2SCAN": {"cell_angstrom": [10.5, 10.5, 29.0], "elements": "Si Si Si O O Si O Si O O O O O Si O Si O Si O O O Si O O Si O O O O O Si Si Si O Si Si O Si O O O O Si O Si O O O O O Si Si O O O Si Si O O O Si O O Si O O O O O O O O O O Hf O Hf Hf Hf O O Hf O O O O O O Hf Hf O Hf Hf O O Hf Hf O O Hf Hf Hf O O O Hf O Hf O Hf Hf O O O O O Hf O O Hf O O O O O O O O O O Hf O O O O O Hf O O Hf O O O Hf Al O O Al O O O La O O O Al O La La O La Al O O", "tags": "01111111100001010101110111110010001100111110011111000000000100001001011121112222112112211221212212122121211122121112112211112121121122212122222111111111111111111111", "positions_angstrom": [[6.223, 4.49, 6.581], [7.519, 4.283, 9.36], [7.365, 2.144, 11.329], [3.755, 2.887, 11.739], [8.786, 7.276, 12.496], [1.261, 5.77, 10.904], [0.88, 4.882, 9.584], [9.504, 5.956, 13.069], [0.171, 5.464, 12.063], [4.187, 0.811, 5.93], [7.568, 8.087, 6.032], [6.368, 3.982, 8.109], [7.666, 4.291, 5.833], [5.525, 6.458, 12.722], [9.73, 7.758, 7.513], [4.496, 1.47, 11.912], [4.166, 2.169, 8.124], [8.258, 3.317, 13.76], [9.373, 4.705, 7.767], [8.496, 2.312, 12.5], [4.053, 0.643, 13.199], [4.215, 7.89, 14.495], [4.89, 8.663, 6.385], [10.062, 6.174, 14.596], [9.125, 8.878, 12.499], [7.651, 5.921, 9.572], [9.928, 9.129, 11.105], [6.848, 8.87, 10.524], [3.679, 10.112, 8.224], [10.27, 10.38, 7.241], [7.228, 10.15, 9.502], [9.988, 9.17, 8.254], [6.169, 7.696, 6.841], [6.127, 0.39, 8.406], [6.767, 7.293, 9.958], [3.352, 4.304, 12.392], [9.416, 6.224, 5.483], [9.2, 7.764, 5.978], [9.028, 3.514, 9.664], [2.756, 5.29, 11.274], [5.493, 8.612, 15.267], [1.859, 9.898, 11.46], [0.992, 8.923, 10.555], [8.571, 9.499, 8.932], [10.389, 3.931, 8.78], [5.97, 6.576, 11.188], [7.729, 0.924, 10.373], [6.8, 3.484, 10.609], [1.348, 7.342, 10.698], [8.896, 0.714, 15.374], [9.216, 4.729, 6.137], [3.746, 9.859, 6.604], [6.428, 7.874, 8.464], [5.076, 3.48, 5.975], [2.205, 9.547, 6.063], [0.645, 10.102, 5.907], [0.906, 2.618, 6.238], [0.977, 9.071, 8.875], [0.717, 1.18, 5.435], [4.748, 5.002, 12.964], [3.995, 2.358, 6.504], [5.842, 6.102, 6.542], [2.51, 2.918, 6.112], [4.596, 0.791, 8.887], [4.431, 0.761, 10.467], [0.59, 2.769, 7.858], [10.373, 3.712, 5.561], [4.487, 7.69, 12.92], [10.183, 8.895, 5.212], [6.454, 6.531, 14.076], [6.089, 1.654, 12.234], [2.209, 4.083, 13.477], [9.763, 4.553, 21.739], [8.131, 0.569, 19.808], [9.458, 4.963, 16.181], [0.837, 3.187, 19.698], [1.014, 0.418, 22.032], [6.263, 8.326, 23.129], [2.759, 3.08, 23.131], [6.263, 9.8, 21.74], [4.586, 5.956, 19.904], [9.601, 2.158, 19.375], [6.263, 1.828, 21.546], [0.942, 0.578, 19.89], [0.642, 9.496, 16.08], [4.511, 1.783, 23.504], [1.013, 1.788, 23.504], [2.486, 0.822, 17.851], [6.355, 1.731, 19.258], [9.763, 3.082, 23.132], [2.764, 9.803, 21.746], [9.788, 7.133, 19.44], [6.26, 3.078, 23.131], [1.206, 4.672, 16.104], [1.013, 7.036, 23.505], [9.766, 8.33, 23.133], [4.852, 9.179, 17.347], [2.763, 1.83, 21.546], [10.193, 6.024, 17.705], [4.513, 0.416, 22.031], [4.511, 5.664, 22.025], [8.261, 9.784, 18.164], [6.266, 7.076, 21.542], [6.086, 7.453, 17.367], [8.009, 1.783, 23.502], [1.106, 9.806, 18.129], [7.642, 5.735, 16.171], [2.47, 1.924, 19.558], [8.014, 7.033, 23.498], [1.012, 5.669, 22.028], [6.307, 7.002, 19.439], [1.009, 4.23, 23.558], [7.865, 3.033, 19.333], [2.573, 6.121, 17.899], [1.235, 8.37, 19.587], [4.511, 4.224, 23.552], [1.277, 4.61, 18.272], [4.443, 1.203, 19.779], [9.769, 1.832, 21.548], [2.764, 8.328, 23.131], [10.225, 9.135, 13.703], [4.596, 0.318, 16.109], [3.662, 3.19, 15.449], [9.849, 0.778, 17.788], [8.011, 4.226, 23.554], [8.052, 5.946, 19.857], [9.765, 9.803, 21.744], [9.884, 8.628, 18.077], [5.646, 2.688, 17.579], [6.262, 4.55, 21.739], [2.988, 7.345, 19.403], [7.857, 8.393, 19.473], [4.514, 7.031, 23.498], [2.762, 7.08, 21.544], [9.774, 7.082, 21.545], [2.864, 8.731, 14.635], [8.012, 5.665, 22.027], [6.359, -0.018, 17.982], [2.76, 4.552, 21.743], [8.013, 0.414, 22.031], [4.515, 9.473, 23.556], [8.012, 9.475, 23.557], [1.015, 9.478, 23.561], [3.927, 1.966, 16.937], [10.012, 1.895, 16.142], [1.146, 1.915, 15.342], [9.401, 3.272, 14.927], [9.555, 9.576, 15.287], [6.856, 2.998, 14.499], [2.929, 3.364, 18.216], [8.362, 4.805, 13.136], [1.635, 7.147, 15.943], [2.872, 8.686, 17.591], [9.952, 3.275, 17.424], [7.847, 9.715, 12.988], [1.937, 3.469, 15.054], [3.898, 6.508, 15.293], [6.52, 0.401, 14.382], [1.837, 10.525, 13.686], [4.749, 8.486, 19.319], [5.514, 4.66, 15.538], [6.968, 7.413, 15.718], [0.945, 5.836, 19.926], [8.132, 8.745, 15.984]]}, "run_times": ["melt and quench of 2 cells with the learned potential PET-MAD, 64 runs (164 atoms): 2,289 to 4,539 s each on 4 vCPUs (AMD EPYC, Intel Xeon).", "r²SCAN relaxation, 128 runs (164 atoms): 127 to 995 s each on 16 vCPUs (AMD EPYC, Intel Xeon).", "HSE06 single point, 4 runs (164 atoms): 463 to 758 s each on 16 vCPUs (AMD EPYC)."]}